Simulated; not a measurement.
{"formula": "La2Ag3In4Ga", "space_group": "P-4m2", "property": "optical response and colour of a metal", "method": {"name": "r²SCAN", "program": "dft", "known_error": "In our tests on 21 metals, its reflectance near 633 nm missed the measured one by 4 percentage points in the median, but by 19 to 28 in copper, TiN and AuAl₂, and in an earlier test by 38 in VN."}, "notes": ["The spectrum is that of independent particles, without local fields or spin–orbit coupling. The free electrons' damping isn't calculated, but taken as 0.1 eV. The transitions between bands are smeared by 0.1 eV, and their lifetimes, which would smooth peaks and dips, are left out.", "A reflectance is a flat surface's at normal incidence, and the colour is that of its mirror reflection in daylight. They and ε are means over polarisations. The film is free-standing and has that mean ε, and the sunlight is AM1.5G. The sphere is far smaller than the wavelength, and a value for a range is a mean over photon energy. The dip is the lowest clear local minimum from 390 to 750 nm, and its place is only rough.", "r²SCAN puts the filled d bands of Ag too high, so any transitions from them begin too low, in a true metal by some tenths of an eV. r²SCAN misplaces the f levels of La, so the transitions from or to them are unreliable.", "The lowest plasmon is taken as the first energy at which ε₁ rises through zero with an ε₂ under 2, or under 5 if that zero is sharp. The strongest peak of energy loss can lie far higher. Over 8 eV ε₁ often grazes zero, so the plasmon can be many eV wide, and another zero could have counted. Its energy hasn't been tested against measurement."], "values": {"unscreened_plasma_energy_of_free_electrons_eV": 4.46, "least_unscreened_plasma_energy_over_polarisations_eV": 3.49, "polarisation_of_plasmon_and_onset": "across c", "lowest_plasmon_eV": 11.3, "interband_onset_eV": null, "reflectance_percent": {"450 nm": 53, "550 nm": 54, "633 nm": 55, "650 nm": 56}, "permittivity_at_633_nm": {"ε1": -3.4, "ε2": 17}, "dip_in_reflectance": {"wavelength_nm": 420, "reflectance_percent": 50}, "interband_ε2": {"0.5 eV": 72, "0.75 eV": 33, "1 eV": 22, "1.25 eV": 20, "1.5 eV": 27, "2 eV": 17, "3 eV": 13, "5 eV": 5.5}, "plasmonic_quality_−ε1/ε2_at_633_nm": 0.2, "colour_CIELAB": {"L*": 78, "a*": 1, "b*": 2, "C*": 2}, "sunlight_absorbed_by_an_opaque_piece_percent": 40, "daylight_through_a_10_nm_film_percent": 27, "width_of_hyperbolic_range_eV": 0.0, "absorption_of_a_small_sphere_in_water_um2_per_um3": {"400 to 700 nm": 17, "700 to 1350 nm": 6.0}, "mean_interband_ε2_from_800_to_2500_nm": 30}, "structure": {"cell": {"a": 4.587, "c": 11.536}, "sites": [["La", "2g", 0, 0.5, 0.2423], ["Ag", "1a", 0, 0, 0], ["Ag", "2g", 0, 0.5, 0.6378], ["In", "1c", 0.5, 0.5, 0.5], ["In", "1d", 0, 0, 0.5], ["In", "2g", 0, 0.5, 0.8678], ["Ga", "1b", 0.5, 0.5, 0]], "relaxed_in": "r²SCAN", "starting_structure": "a calculated one from the Alexandria database"}, "ground_state": {"method": "r²SCAN", "program": "dft", "energy_above_hull_meV_per_atom": 27, "magnetic_order": "none"}, "notes_on_the_results": {"notes": ["The free electrons' plasma energy is 4.46 eV (4.9 across c and 3.5 along c). The plasmon is given for light polarised across c, where the crystal conducts best. That polarisation's ε₁ first rises through zero at 1.21 eV, but with an ε₂ of 23 that is too damped to count as a plasmon. The lowest zero that is sharp, or has little loss, is the plasmon at 11.30 eV.", "Up to 8 eV, the mean ε₂ of the transitions between bands has a local peak of 28 at 1.5 eV. For light polarised across c, the ε₂ of the transitions between bands is already over 1 at 0.3 eV, the lowest energy that is looked at, so no onset is given. A clear window, in which it stays under 1 just above the plasmon, is looked for only where the plasmon lies under 5 eV.", "At 633 nm, by axis, ε is −5.9 + 19i across c and 1.7 + 14i along c. Depending on the polarisation, it reflects 60% across c and 46% along c, a contrast of 13 points by the unrounded values.", "The absorption of a small sphere of it in water has no strong, clear peak between 0.5 and 5 eV, but rises to 94 μm² per μm³ by 5 eV. The sphere's plasmon needs ε₁ near −3.5 and a small ε₂.", "From 1.83 eV to 2.99 eV, ε₁ is negative for one polarisation and positive for another, and that is the widest of several such stretches. But to count as hyperbolic it has to be larger in size than ε₂ in both, and no such range is 0.05 eV wide. Within that stretch it comes nearest at 2.08 eV, where ε is −5.0 + 18i across c and 2.6 + 15i along c."]}, "run_times": {"this_property": ["r²SCAN single point with independent-particle optics (10 atoms, 256 k-points, 128-point k-mesh for the optics, 166 bands, k·p interpolation between the k-points): 2.3 min on 4 vCPUs (AMD EPYC)."]}}